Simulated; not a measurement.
{"formula": "CsFe2PdBr8", "space_group": "P1", "property": "relaxed structure and formation energy", "method": {"name": "r²SCAN+U+rVV10 (U = 2.5 eV on Fe)", "program": "dft", "known_error": "On oxides and halides with a U in our tests, it missed measured formation enthalpies by 0.03 eV per atom and volumes by 2% on average. Its competing phases and elements may have used any of our builds. Put on one zero, their energies agreed within 0.13 meV per atom in nine of ten, but about one magnetic run in fifty ended in another state."}, "notes": ["A learned potential took the relaxation's first steps, and DFT finished it. No distortion of lower symmetry was looked for, except any that an order of spins or orbitals brings, so the crystal may be unstable against one.", "The hull is built from a list of measured and predicted phases of these elements, in the same method. Most of those were relaxed by a learned potential and then loosely by DFT, which in a few left the potential's cell as it was.", "The energies of the metals with a U, and of O₂, F₂ and Cl₂, each have a shift that is fitted to measured formation enthalpies.", "A label such as Fe1 counts that element's sites, in the structure's order.", "Our list of phases has no other structure of this formula, so none was compared.", "r²SCAN+U+rVV10 can choose the wrong magnetic order, or give one to a crystal that really has none.", "With a U, an order of the d orbitals can distort a crystal far more than it really does."], "caution": "Some of these results are doubtful; see the notes after them.", "values": {"formation_energy_eV_per_atom": -0.819, "energy_above_hull_meV_per_atom": 98, "band_gap_eV": 0.72, "gap_is_direct": false, "least_direct_gap_eV": 0.83, "density_g_per_cm3": 4.29, "volume_Å3_per_atom": 31.95, "magnetic_order": "ferrimagnetic", "kind_of_order_is_decided_in_this_method": true, "net_moment_μB_per_formula_unit": 7.0, "dimensions_of_bonding": 3, "is_polar": true, "nearest_neighbours_Å": {"Fe–Br": 2.34, "Pd–Br": 2.59, "Cs–Br": 3.55}, "neighbours": {"Cs": "10 Br at 3.55 to 4.20 Å [2 more Br at 4.96 to 4.99 Å]", "Fe1": "4 Br (1 at 2.40, 1 at 2.43 and 2 at 2.52 Å) [FeBr₄ tetrahedron, angles 94 to 129°]", "Fe2": "4 Br (1 at 2.34, 1 at 2.35 and 2 at 2.38 Å) [FeBr₄ tetrahedron, angles 101 to 116°]", "Pd": "6 Br at 2.59 to 2.67 Å [PdBr₆ octahedron]", "Br1, Br3, Br6 and Br8": "1 Fe at 2.38 to 2.52 Å, 1 Pd at 2.61 to 2.67 Å (Fe–Br–Pd 122 to 123°) and 1 Cs at 3.55 to 3.65 Å", "Br2 and Br7": "1 Fe at 2.35 to 2.43 Å and 1 Pd at 2.59 to 2.62 Å (Fe–Br–Pd 113 to 122°)", "Br4 and Br5": "1 Fe at 2.34 to 2.40 Å and 3 Cs at 3.70 to 4.20 Å"}, "lowest_mixture_of_other_formulas": [{"formula": "FeBr2", "space_group": "P-3m1", "share_of_atoms": 0.5, "formation_energy_eV_per_atom": -0.838, "structure_is_from": "the Materials Project"}, {"formula": "Cs2PdBr6", "space_group": "Fm-3m", "share_of_atoms": 0.375, "formation_energy_eV_per_atom": -1.194, "structure_is_from": "the Materials Project"}, {"formula": "PdBr2", "space_group": "P2_1/c", "share_of_atoms": 0.125, "formation_energy_eV_per_atom": -0.4, "structure_is_by_analogy": true}], "energy_above_that_mixture_meV_per_atom": 98}, "structure": {"cell": {"a": 6.531, "b": 6.535, "c": 9.81, "alpha": 81.12, "beta": 80.89, "gamma": 68.87}, "sites": [["Cs", "1a", 0, 0, 0], ["Fe", "1a", 0.3771, 0.3779, 0.2901], ["Fe", "1a", 0.6017, 0.6012, 0.6913], ["Pd", "1a", 0.9981, 0.9971, 0.4917], ["Br", "1a", 0.2123, 0.709, 0.6905], ["Br", "1a", 0.2338, 0.2332, 0.5135], ["Br", "1a", 0.2854, 0.7847, 0.2994], ["Br", "1a", 0.3235, 0.3328, 0.0619], ["Br", "1a", 0.6762, 0.678, 0.8995], ["Br", "1a", 0.7092, 0.2118, 0.6913], ["Br", "1a", 0.7564, 0.7547, 0.4862], ["Br", "1a", 0.7835, 0.2836, 0.3009]], "relaxed_in": "r²SCAN+U+rVV10 (U = 2.5 eV on Fe)", "before_relaxation": {"source": "a calculated one from the Alexandria database", "space_group": "C2/m", "cell": {"a": 10.912, "b": 7.651, "c": 10.399, "beta": 100}, "sites": [["Cs", "2a", 0, 0, 0], ["Fe", "4i", 0.391, 0, 0.7046], ["Pd", "2c", 0, 0, 0.5], ["Br", "4i", 0.236, 0, 0.5123], ["Br", "4i", 0.3205, 0, 0.9064], ["Br", "8j", 0.0203, 0.2527, 0.6929]]}}, "notes_on_the_results": {"notes": ["The crystal's structure is within 0.1 Å of space group Cm.", "The crystal's relaxation began in space group C2/m with 12 atoms in the primitive cell, and didn't keep that symmetry.", "Through its 4 Br, each Fe shares corners with 3 Pd. Through its 6 Br, Pd shares corners with 6 Fe. That count leaves out Cs.", "The formation energy is relative to bcc Cs, Fe's fitted energy, fcc Pd (ferromagnetic in r²SCAN+rVV10, unlike the real metal; the moments lower that metal by about 10 meV per Pd atom) and solid Br₂.", "Occupations of the d shells' natural orbitals, out of 1 for each spin, with U = 2.5 eV on Fe: Fe2, majority 1.00 × 4, 0.99 and minority 0.30, 0.29, 0.24, 0.14, 0.13; Fe1, majority 1.00 × 3, 0.99 × 2 and minority 0.99, 0.13, 0.09, 0.07, 0.05.", "The electrons with a U may settle in several states, and this is the lowest that a search found in this cell. The orbitals with a U have less symmetry than the starting structure, and the atoms were free to follow.", "The band gap runs from the top of the valence bands at a point near k = (0.31, −0.28, 0.49) in the minority spin to the bottom of the conduction bands at a point near k = (0.24, −0.25, 0.49) in the other. At their nearest, the two edges' k-points lie 0.09 Å⁻¹ apart. The least direct gap within one spin lies at a point near k = (0.31, −0.28, 0.49). Here k is in the reciprocal axes of the conventional cell.", "The crystal has moments on Pd, which has no U, and in our tests on such compounds the gap in r²SCAN+U+rVV10 was typically a third of HSE06's."]}, "run_times": {"relaxation_and_ground_state": ["The learned potential PET-OMat, first guess at the structure, which DFT may not use (12 atoms): 8 s on 4 vCPUs (AMD EPYC).", "r²SCAN+U+rVV10 single point (12 atoms, 24 k-points, spin-polarised): 2.1 min on 4 vCPUs (Intel Xeon).", "r²SCAN+U+rVV10 single point (12 atoms, 60 k-points, spin-polarised, light settings): 61 s on 16 vCPUs (Intel Xeon).", "r²SCAN+U+rVV10 single point (48 atoms, 36 k-points, spin-polarised): 40 min on 32 vCPUs (Intel Xeon).", "r²SCAN+U+rVV10 search for the lowest filling of the orbitals, 3 runs (12 atoms, spin-polarised, light settings): from 2.6 min (8 k-points) to 8.2 min (9 k-points) on 4 vCPUs (Intel Xeon), summing to 14 min.", "r²SCAN+U+rVV10 single point, 3 runs (12 atoms, spin-polarised): from 35 s (18 k-points, light settings) to 1.8 min (24 k-points) on 4 vCPUs (Intel Xeon), summing to 3.4 min.", "r²SCAN+U+rVV10 single point, 28 runs: from 19 s (12 atoms, 60 k-points, light settings) to 2.8 min (48 atoms, 16 k-points, spin-polarised, light settings) on 16 vCPUs (Intel Xeon), summing to 26 min.", "r²SCAN+U+rVV10 relaxation, 7 runs (spin-polarised): from 97 s (12 atoms, 120 k-points, 2 steps) to 12 min (48 atoms, 18 k-points, 9 steps) on 16 vCPUs (Intel Xeon), summing to 28 min.", "r²SCAN+U+rVV10 single point, with its SCF unconverged (48 atoms, 36 k-points, spin-polarised): 56 min on 16 vCPUs (Intel Xeon).", "r²SCAN+U+rVV10 single point with band energies, 3 runs (12 atoms, 120 k-points, spin-polarised): from 49 s (bands at 30 k-points) to 85 s (bands at 54 k-points) on 16 vCPUs (Intel Xeon), summing to 3.5 min.", "Together these used 53 vCPU-hours."]}}